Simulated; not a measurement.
{"formula": "W2MoCr", "space_group": "P4/mmm", "property": "electric field gradients and quadrupole couplings", "method": {"name": "r²SCAN", "program": "dft", "known_error": "In our tests on 74 crystals, none a known magnet or with a U, 83 quadrupole couplings lay typically 10% from the measured ones, but small ones can be far off, and in four salts with nearly degenerate d orbitals Fe's Mössbauer splittings were mostly 1.6 to 3 times too large."}, "notes": ["The gradients are for atoms at rest. Vzz is the tensor's principal value of largest size. A coupling is the size of eQVzz/h, for the isotope's tabulated quadrupole moment Q (Stone, IAEA, INDC(NDS)-0833, 2021).", "Spin–orbit coupling is left out, which can move the gradients at and beside W. In our tests it moved some heavy elements' by next to nothing, and Bi's in Bi₂Se₃ by over half.", "We haven't compared a gradient at W with measurement, so the known error doesn't cover it.", "The gradients are those of the magnetic state, whose order, uneven filling of the orbitals or slight distortion can give a site a gradient or an asymmetry that the structure's symmetry forbids. Where it makes a site's atoms differ, the largest is given. An NQR line leaves out the hyperfine field of that order, which would split it.", "The remaining notes are on the crystal's structure and ground state.", "r²SCAN puts the magnetic metals Cr, Fe and Co too low in energy beside many of their compounds, so one that has been made can seem unstable, most of all where that element is among its competing phases."], "caution": "Some of these results are doubtful; see the notes after them.", "structure": {"cell": {"a": 3.09, "c": 6.178}, "sites": [["W", "2g", 0, 0, 0.2589], ["Mo", "1c", 0.5, 0.5, 0], ["Cr", "1d", 0.5, 0.5, 0.5]], "relaxed_in": "r²SCAN", "starting_structure": "a calculated one from the Alexandria database"}, "values": {"sites": {"W": {"Vzz_1e21_V_per_m2": 0.03}, "Mo": {"Vzz_1e21_V_per_m2": 2.22, "asymmetry": 0.0, "isotope": "95Mo", "quadrupole_coupling_size_MHz": 1.18, "highest_NQR_line_MHz": 0.354}, "Cr": {"Vzz_1e21_V_per_m2": -1.42, "asymmetry": 0.0, "Vzz_axis": "along c", "isotope": "53Cr", "quadrupole_coupling_size_MHz": 5.14, "highest_NQR_line_MHz": 2.57}}}, "ground_state": {"method": "r²SCAN", "program": "dft", "energy_above_hull_meV_per_atom": 109, "magnetic_order": "ferromagnetic", "kind_of_order_is_decided_in_this_method": false}, "notes_on_the_results": {"notes": ["By Löwdin's projections, Cr's d orbitals hold 5.24 electrons, and dxy + dx²−y² − (dxz + dyz)/2 − dz² is −0.05, with z along the axis of Vzz. These counts move charge from anions to cations, so they compare only between sites with like neighbours, and to about 0.03 electron. A positive imbalance makes Vzz more positive, but uneven p orbitals, which aren't counted, often outweigh it.", "At W and Mo, a coarser mesh of k-points may change the gradient by up to a quarter, or by 0.04 × 10²¹ V/m² where it is small.", "At W the asymmetry comes out as 0.00. Only Vzz is given as a value, and it shows only that the gradient is near zero, since in a metal so small a one may be mostly the k-mesh's noise.", "The remaining notes are on the crystal's structure and ground state.", "The magnetic order is undecided, since the lowest states are too close to rank with confidence. DFT often gives a metal weak moments that the real one lacks, so this one's may not be real."]}, "run_times": {"this_property": ["r²SCAN single point with electric field gradients, 2 runs (4 atoms, spin-polarised): 58 s (6,498 k-points) and 96 s (16,848 k-points) on 16 vCPUs (AMD EPYC).", "r²SCAN single point (4 atoms, 3,584 k-points, spin-polarised): 2.1 min on 4 vCPUs (AMD EPYC).", "Together these used 49 vCPU-minutes."]}}